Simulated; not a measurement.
{"formula": "Na3LiZr3Se8", "space_group": "R-3m", "property": "effective masses", "method": {"name": "r²SCAN without spin–orbit coupling or phonons, as the bare bands' conductivity masses, averaged over each edge's carriers at 300 K", "program": "The DFT code and BoltzTraP2 26.3.1", "known_error": "In our tests against HSE06 with spin–orbit coupling, r²SCAN's mean masses were 8% off for the electrons of 12 semiconductors and 13% off for the holes of nine, which were mostly too light."}, "notes": ["A carrier's mass is the harmonic mean over directions.", "The distance to the next band is the least at one k-point, among the states within 0.1 eV of the edge.", "Coordinates of k are in the reciprocal axes of the conventional cell."], "structure": {"cell": {"a": 7.798, "c": 20.748}, "sites": [["Na", "9d", 0.5, 0, 0.5], ["Li", "3a", 0, 0, 0], ["Zr", "9e", 0.5, 0, 0], ["Se", "6c", 0, 0, 0.2576], ["Se", "18h", 0.1612, 0.8388, 0.5944]], "relaxed_in": "r²SCAN", "starting_structure": "a calculated one from the Alexandria database"}, "values": {"electron_mass_mₑ": 0.69, "electron_masses_by_direction_mₑ": {"in the ab plane": 0.53, "along c": 1.6}, "electron_density_of_states_mass_mₑ": 2.2, "effective_density_of_conduction_states_at_300_K_per_cm3": 8.2e+19, "conduction_bottom_at": "Γ", "distance_to_the_next_conduction_band_eV": 0.0, "hole_mass_mₑ": 0.97, "hole_masses_by_direction_mₑ": {"in the ab plane": 0.75, "along c": 2.3}, "hole_density_of_states_mass_mₑ": 2.3, "effective_density_of_valence_states_at_300_K_per_cm3": 8.9e+19, "valence_top_at": "zone-boundary point k = (0, 0.5, 1)", "distance_to_the_next_valence_band_eV": 0.34}, "ground_state": {"method": "r²SCAN", "program": "dft", "energy_above_hull_meV_per_atom": 57, "magnetic_order": "none"}, "notes_on_the_results": {"notes": ["Two bands meet at the conduction bottom, to within 5 meV.", "The remaining notes are on the crystal's structure and ground state.", "At its size, the gap in r²SCAN is typically 20 to 40% too narrow, by our tests, and can be under half the real one."]}, "run_times": {"this_property": ["r²SCAN single point with band energies (15 atoms, 4×4×4 k-mesh, bands at 24 k-points): 37 s on 4 vCPUs (Intel Xeon).", "r²SCAN single point with band energies, 5 runs (15 atoms, 4×4×4 k-mesh): from 7 s (bands at 142 k-points) to 46 s (bands at 320 k-points) on 16 vCPUs, summing to 1.9 min.", "BoltzTraP2, band interpolation and Boltzmann transport (15 atoms, 6 bands, 637 irreducible k-points): 22 s on 4 vCPUs (AMD EPYC).", "Together these used 34 vCPU-minutes."]}}